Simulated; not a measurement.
{"formula": "Ce3CoAlS7", "space_group": "P6_3", "property": "a calculation that gave no result", "of": {"calculation": "relaxation and ground state"}, "method": {"name": "r²SCAN", "program": "dft"}, "structure": {"cell": {"a": 10.084, "c": 6.037}, "sites": [["Ce", "6c", 0.1464, 0.3723, 0], ["Co", "2a", 0, 0, 0.2994], ["Al", "2b", "1/3", "2/3", 0.4236], ["S", "2b", "1/3", "2/3", 0.7904], ["S", "6c", 0.0871, 0.2198, 0.5548], ["S", "6c", 0.097, 0.5758, 0.2811]], "relaxed_in": null, "starting_structure": "a calculated one from the Open Quantum Materials Database"}, "notes_on_the_results": {"notes": ["It was stopped before it finished."]}, "run_times": {"relaxation_and_ground_state": ["The learned potential PET-OMat, first guess at the structure, which DFT may not use (24 atoms): 8 s on 4 vCPUs (Intel Xeon).", "r²SCAN single point (24 atoms, 36 k-points, spin-polarised): 12 min on 4 vCPUs (AMD EPYC).", "r²SCAN single point, 38 runs: from 34 s (24 atoms, 112 k-points, light settings) to 70 min (24 atoms, 112 k-points, spin-polarised, light settings) on 16 vCPUs (AMD EPYC), summing to 21 h.", "r²SCAN single point, 5 runs (spin-polarised): from 30 min (24 atoms, 112 k-points, light settings) to 3.0 h (24 atoms, 288 k-points) on 32 vCPUs, summing to 8.1 h.", "r²SCAN relaxation, with its SCF unconverged, 2 runs (spin-polarised): 4.8 min (24 atoms, 112 k-points) and 10 min (48 atoms, 48 k-points) on 16 vCPUs (AMD EPYC).", "r²SCAN relaxation (24 atoms, 112 k-points, spin-polarised, 9 steps): 35 min on 16 vCPUs (AMD EPYC).", "r²SCAN relaxation (48 atoms, 48 k-points, spin-polarised, 8 steps): 1.9 h on 32 vCPUs (AMD EPYC).", "r²SCAN single point, with its SCF unconverged, 10 runs (spin-polarised): from 5.6 min (24 atoms, 112 k-points, light settings) to 2.3 h (48 atoms, 144 k-points) on 16 vCPUs (AMD EPYC), summing to 10 h.", "r²SCAN single point, stopped by an error (24 atoms, 45 k-points, spin-polarised, light settings): 8.1 min on 16 vCPUs (AMD EPYC).", "r²SCAN single point, out of memory (48 atoms, 144 k-points, spin-polarised): 4 s on 32 vCPUs (AMD EPYC).", "Together these used 830 vCPU-hours."]}}